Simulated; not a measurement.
{"formula": "Ag2PbCl6", "space_group": "C2/c", "property": "Bader charges", "method": {"name": "r²SCAN+rVV10, with Bader's analysis of the density", "program": "our DFT code", "known_error": "In our tests on over 100 crystals, our DFT code's and VASP's mean charges of an element differed by 0.01 e in the median, and by about 0.3 e at most, in perchlorates, where our DFT code's match a calculation with all the electrons."}, "notes": ["Sites are numbered by element in the order of the structure's list, and are given only where an element's atoms differ by 0.05 e or more.", "A Bader charge is not an oxidation state: in a salt it's usually smaller, and in an alloy it also counts how the atoms share the space.", "Our own script averages the atoms' charges, and gives any maximum of the density on a bond between two like atoms of a non-metal or metalloid to those atoms.", "Electrons between the atoms, as in an electride, count as an atom's unless the density has a maximum there.", "The values leave out spin–orbit coupling.", "The remaining notes are on the crystal's structure and ground state.", "r²SCAN+rVV10 puts Cu's and Ag's filled d levels too high, so such a compound's gap is typically 1 to 2 eV too narrow, and can close."], "caution": "The crystal's structure or ground state is in some doubt; see the notes after the results.", "values": {"mean_charges_e": {"Ag": 0.82, "Pb": 1.35, "Cl": -0.5}, "charges_of_unlike_sites_e": {"Cl1": -0.53, "Cl2": -0.48, "Cl3": -0.49}, "mean_basin_volumes_Å3": {"Ag": 17.1, "Pb": 25.1, "Cl": 28.1}}, "structure": {"cell": {"a": 15.413, "b": 9.785, "c": 6.179, "beta": 100.9}, "sites": [["Ag", "8f", 0.2518, 0.1222, 0.2596], ["Pb", "4e", 0, 0.8255, 0.25], ["Cl", "8f", 0.0945, 0.1362, 0.2002], ["Cl", "8f", 0.092, 0.3979, 0.6453], ["Cl", "8f", 0.2329, 0.1281, 0.7571]], "relaxed_in": "r²SCAN+rVV10", "starting_structure": "a calculated one from the Alexandria database"}, "ground_state": {"method": "r²SCAN+rVV10", "program": "our DFT code", "energy_above_hull_meV_per_atom": 39, "magnetic_order": "none"}, "notes_on_the_results": {"notes": ["The remaining notes are on the crystal's structure and ground state.", "The crystal's relaxation moved far from the starting structure."]}, "run_times": {"this_property": ["Our DFT code, r²SCAN+rVV10 single point with Bader charges (18 atoms, 200 k-points): 36 s on 16 vCPUs (Intel Xeon)."]}}